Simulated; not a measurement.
{"series": "A free film of a compound in the phase monoclinic (P2₁/c) with (-101) faces, 8 layers of cations thick, in a 1×2 cell, at its crystal's own lattice, bare", "what_changes": "the compound", "about": "These values are gathered from the members' own records, and the series may have further members that aren't given here. A pair of members is compared in the methods that have both. The methods disagree on it if two put it in opposite orders, each by more than any stated margin, and it's otherwise too close to tell if one is within that margin. Signs are counted likewise. A percentage is null where the mean size is within the margin. Agreement between methods doesn't show that they're right.", "quantities": [{"quantity": "the mean surface energy of its two faces, in J/m²", "methods_and_checks": ["Single points, in VASP unless another code is named, on r²SCAN+rVV10 structures that the learned potential PET-MAD searched, at 0 K with static nuclei. One-shot HSE06 is HSE06's energy and levels on r²SCAN+rVV10's orbitals, without self-consistency. r²SCAN+rVV10's bare surface energies, as means over Wulff shapes, against 17 measured on oxides, nearly all by calorimetry on powders: 28% off on average (our mark is 25%), and 7 are too large in size; the changes between them are 79% off (mark 50%), and 37 of 49 go the right way. This missed our marks. The measurements disagree too: monoclinic ZrO2 has 3.45 J/m² by its heat of solution (Radha et al., 2009), and 1.93 by that of adsorbing water (Drazin and Castro, 2015). r²SCAN+rVV10's shifts of the outer atoms, against 18 from diffraction on TiO2, Al2O3, MgO and ZnO: 64% off on average (our mark is 40%), and 12 are too large in size; 16 of 18 have the right sign. This missed our marks. A search with twice the effort, from another seed, found a lower form, by over 0.02 J/m², in 0 of 40 bare films that keep their phase. The largest gain was 0.00 J/m², or 0% of their mean surface energy. The records give the forms so found, but a film with no such start may have missed as much."], "members": [{"member": "HfO2", "r²SCAN+rVV10": 1.851, "r²SCAN": 1.618, "PBEsol": 1.497, "LDA": 1.711, "one-shot HSE06": 1.473}, {"member": "ZrO2", "r²SCAN+rVV10": 1.654, "r²SCAN": 1.465, "PBEsol": 1.342, "LDA": 1.518, "one-shot HSE06": 1.363}, {"member": "Hf0.5Zr0.5O2", "r²SCAN+rVV10": 1.726, "r²SCAN": 1.527, "PBEsol": 1.403, "LDA": 1.578, "one-shot HSE06": 1.412}], "agreement": {"margin": 0.02, "all methods": {"on_each_member's_sign": {"agree": 3, "disagree": 0}, "on_each_pair's_order": {"agree": 3, "disagree": 0}}, "r²SCAN against r²SCAN+rVV10": {"on_each_member's_sign": {"agree": 3, "disagree": 0}, "on_each_pair's_order": {"agree": 3, "disagree": 0}, "mean_difference": -0.207, "mean_absolute_difference_as_percent_of_the_mean_size": 11.9, "mean_absolute_difference_in_changes_between_members_as_percent_of_their_mean_size": 22.3}, "PBEsol against r²SCAN+rVV10": {"on_each_member's_sign": {"agree": 3, "disagree": 0}, "on_each_pair's_order": {"agree": 3, "disagree": 0}, "mean_difference": -0.33, "mean_absolute_difference_as_percent_of_the_mean_size": 18.9, "mean_absolute_difference_in_changes_between_members_as_percent_of_their_mean_size": 21.3}, "LDA against r²SCAN+rVV10": {"on_each_member's_sign": {"agree": 3, "disagree": 0}, "on_each_pair's_order": {"agree": 3, "disagree": 0}, "mean_difference": -0.141, "mean_absolute_difference_as_percent_of_the_mean_size": 8.1, "mean_absolute_difference_in_changes_between_members_as_percent_of_their_mean_size": 6.1}, "one-shot HSE06 against r²SCAN+rVV10": {"on_each_member's_sign": {"agree": 3, "disagree": 0}, "on_each_pair's_order": {"agree": 3, "disagree": 0}, "mean_difference": -0.328, "mean_absolute_difference_as_percent_of_the_mean_size": 18.8, "mean_absolute_difference_in_changes_between_members_as_percent_of_their_mean_size": 44.2}}}, {"quantity": "the film's energy over the compound's usual crystal, in meV per cation", "methods_and_checks": ["Single points, in VASP unless another code is named, on r²SCAN+rVV10 structures that the learned potential PET-MAD searched, at 0 K with static nuclei. One-shot HSE06 is HSE06's energy and levels on r²SCAN+rVV10's orbitals, without self-consistency. r²SCAN+rVV10's bare surface energies, as means over Wulff shapes, against 17 measured on oxides, nearly all by calorimetry on powders: 28% off on average (our mark is 25%), and 7 are too large in size; the changes between them are 79% off (mark 50%), and 37 of 49 go the right way. This missed our marks. The measurements disagree too: monoclinic ZrO2 has 3.45 J/m² by its heat of solution (Radha et al., 2009), and 1.93 by that of adsorbing water (Drazin and Castro, 2015). r²SCAN+rVV10's shifts of the outer atoms, against 18 from diffraction on TiO2, Al2O3, MgO and ZnO: 64% off on average (our mark is 40%), and 12 are too large in size; 16 of 18 have the right sign. This missed our marks. A search with twice the effort, from another seed, found a lower form, by over 0.02 J/m², in 0 of 40 bare films that keep their phase. The largest gain was 0.00 J/m², or 0% of their mean surface energy. The records give the forms so found, but a film with no such start may have missed as much."], "members": [{"member": "HfO2", "r²SCAN+rVV10": 500.8, "r²SCAN": 437.8, "PBEsol": 405.1, "LDA": 463.2, "one-shot HSE06": 398.7}, {"member": "ZrO2", "r²SCAN+rVV10": 456.6, "r²SCAN": 404.3, "PBEsol": 370.3, "LDA": 419.0, "one-shot HSE06": 376.2}, {"member": "Hf0.5Zr0.5O2", "r²SCAN+rVV10": 471.8, "r²SCAN": 417.5, "PBEsol": 383.4, "LDA": 431.2, "one-shot HSE06": 385.9}], "agreement": {"margin": 3.0, "all methods": {"on_each_member's_sign": {"agree": 3, "disagree": 0}, "on_each_pair's_order": {"agree": 3, "disagree": 0}}, "r²SCAN against r²SCAN+rVV10": {"on_each_member's_sign": {"agree": 3, "disagree": 0}, "on_each_pair's_order": {"agree": 3, "disagree": 0}, "mean_difference": -56.5, "mean_absolute_difference_as_percent_of_the_mean_size": 11.9, "mean_absolute_difference_in_changes_between_members_as_percent_of_their_mean_size": 24.2}, "PBEsol against r²SCAN+rVV10": {"on_each_member's_sign": {"agree": 3, "disagree": 0}, "on_each_pair's_order": {"agree": 3, "disagree": 0}, "mean_difference": -90.1, "mean_absolute_difference_as_percent_of_the_mean_size": 18.9, "mean_absolute_difference_in_changes_between_members_as_percent_of_their_mean_size": 21.3}, "LDA against r²SCAN+rVV10": {"on_each_member's_sign": {"agree": 3, "disagree": 0}, "on_each_pair's_order": {"agree": 3, "disagree": 0}, "mean_difference": -38.6, "mean_absolute_difference_as_percent_of_the_mean_size": 8.1, "mean_absolute_difference_in_changes_between_members_as_percent_of_their_mean_size": 6.8}, "one-shot HSE06 against r²SCAN+rVV10": {"on_each_member's_sign": {"agree": 3, "disagree": 0}, "on_each_pair's_order": {"agree": 3, "disagree": 0}, "mean_difference": -89.5, "mean_absolute_difference_as_percent_of_the_mean_size": 18.8, "mean_absolute_difference_in_changes_between_members_as_percent_of_their_mean_size": 49.1}}}, {"quantity": "the film's gap, in eV", "methods_and_checks": ["Single points, in VASP unless another code is named, on r²SCAN+rVV10 structures that the learned potential PET-MAD searched, at 0 K with static nuclei. One-shot HSE06 is HSE06's energy and levels on r²SCAN+rVV10's orbitals, without self-consistency. The crystals' ionisation energies in HSE06, one-shot or self-consistent, against 9 from photoemission on oxides and GaN: 7% off on average (our mark is 10%), and 3 are too large in size; the changes between them are 71% off (mark 50%), and 24 of 27 go the right way. This missed our marks. A search with twice the effort, from another seed, found a lower form, by over 0.02 J/m², in 0 of 40 bare films that keep their phase. The largest gain was 0.00 J/m², or 0% of their mean surface energy. The records give the forms so found, but a film with no such start may have missed as much. One-shot gaps are wider than self-consistent ones by 10% in TiO2, 32% in CeO2, and within 5% of them in our other compounds that had both."], "members": [{"member": "HfO2", "r²SCAN+rVV10": 4.55, "one-shot HSE06": 5.76}, {"member": "ZrO2", "r²SCAN+rVV10": 4.35, "one-shot HSE06": 5.55}, {"member": "Hf0.5Zr0.5O2", "r²SCAN+rVV10": 4.6, "one-shot HSE06": 5.81}], "agreement": {"margin": 0.05, "one-shot HSE06 against r²SCAN+rVV10": {"on_each_member's_sign": {"agree": 3, "disagree": 0}, "on_each_pair's_order": {"agree": 2, "disagree": 0, "too_close_to_tell": 1}, "mean_difference": 1.21, "mean_absolute_difference_as_percent_of_the_mean_size": 26.8, "mean_absolute_difference_in_changes_between_members_as_percent_of_their_mean_size": 4.0}}}, {"quantity": "the crystal's ionisation energy through the film's faces, as their mean, in eV", "methods_and_checks": ["Single points, in VASP unless another code is named, on r²SCAN+rVV10 structures that the learned potential PET-MAD searched, at 0 K with static nuclei. One-shot HSE06 is HSE06's energy and levels on r²SCAN+rVV10's orbitals, without self-consistency. The crystals' ionisation energies in HSE06, one-shot or self-consistent, against 9 from photoemission on oxides and GaN: 7% off on average (our mark is 10%), and 3 are too large in size; the changes between them are 71% off (mark 50%), and 24 of 27 go the right way. This missed our marks. A search with twice the effort, from another seed, found a lower form, by over 0.02 J/m², in 0 of 40 bare films that keep their phase. The largest gain was 0.00 J/m², or 0% of their mean surface energy. The records give the forms so found, but a film with no such start may have missed as much. One-shot gaps are wider than self-consistent ones by 10% in TiO2, 32% in CeO2, and within 5% of them in our other compounds that had both."], "members": [{"member": "HfO2", "r²SCAN+rVV10": 7.04, "one-shot HSE06": 7.77}, {"member": "ZrO2", "r²SCAN+rVV10": 6.67, "one-shot HSE06": 7.41}, {"member": "Hf0.5Zr0.5O2", "r²SCAN+rVV10": 6.7, "one-shot HSE06": 7.43}], "agreement": {"margin": 0.05, "one-shot HSE06 against r²SCAN+rVV10": {"on_each_member's_sign": {"agree": 3, "disagree": 0}, "on_each_pair's_order": {"agree": 2, "disagree": 0, "too_close_to_tell": 1}, "mean_difference": 0.733, "mean_absolute_difference_as_percent_of_the_mean_size": 10.8, "mean_absolute_difference_in_changes_between_members_as_percent_of_their_mean_size": 2.7}}}, {"quantity": "the mean surface stress, in N/m", "methods_and_checks": ["Single points, in VASP unless another code is named, on r²SCAN+rVV10 structures that the learned potential PET-MAD searched, at 0 K with static nuclei. One-shot HSE06 is HSE06's energy and levels on r²SCAN+rVV10's orbitals, without self-consistency. It hasn't been checked against measurements. A search with twice the effort, from another seed, found a lower form, by over 0.02 J/m², in 0 of 40 bare films that keep their phase. The largest gain was 0.00 J/m², or 0% of their mean surface energy. The records give the forms so found, but a film with no such start may have missed as much."], "members": [{"member": "HfO2", "r²SCAN+rVV10": 1.51}, {"member": "ZrO2", "r²SCAN+rVV10": -0.93}, {"member": "Hf0.5Zr0.5O2", "r²SCAN+rVV10": -0.93}]}]}